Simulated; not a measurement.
{"title": "Cl₂ breaking the C–Si dimer bond of (*Si)₂(*SiCl)CCl, on Si(100)-(2×1), with one Cl on each dimer atom", "sort": "cleavage of a dimer bond", "process": "chemical etching, by neutral molecules or atoms in a vacuum, with no ions, light or solvent", "equation": "(*Si)₂(*SiCl)CCl + Cl₂(g) → (*Si)₂CCl₂ + *SiCl₂", "notation": "A star marks an atom that is bound to the rest of the solid, a dot a dangling bond, and (g) one molecule or atom in the gas.", "surface": "Si(100)-(2×1), with one Cl on each dimer atom. C took the place of the reacting Si atom.", "molecules": ["Cl₂, chlorine"], "series": [{"series": "A molecule breaks one of a surface atom's bonds (the etchant: Cl₂; the proton's relay: none; the surface: Si(100)-(2×1), with one Cl on each dimer atom; the site: 1; the atom's end groups: Cl; the atom's bonds to the solid: 3; the reacting element: C; the kind of bond: one to the solid)", "what_changes": "the bond", "here": "to *SiCl (a dimer bond)"}, {"series": "A molecule breaks one of a surface atom's bonds (the etchant: Cl₂; the proton's relay: none; the surface: Si(100)-(2×1), with one Cl on each dimer atom; the site: 1; the bond: to *SiCl (a dimer bond); the atom's end groups: Cl; the atom's bonds to the solid: 3)", "what_changes": "the reacting element", "here": "C"}, {"series": "A molecule breaks one of a surface atom's bonds (the etchant: Cl₂; the proton's relay: none; the surface: Si(100)-(2×1), with one Cl on each dimer atom; the site: 1; the atom's end groups at first: Cl; the reacting element: C; the kind of bond: one to the solid; the earlier steps' gas: Cl₂)", "what_changes": "the number of earlier steps on that atom, and where an atom has unlike bonds the one that breaks", "here": "0, (*Si)₂(*SiCl)CCl, bond to *SiCl (a dimer bond)"}, {"series": "A molecule breaks one of a surface atom's bonds (the etchant: X₂; the proton's relay: none; the surface: Si(100)-(2×1), with one X on each dimer atom; the site: 1; the bond: to *SiX (a dimer bond); the atom's end groups: X; the atom's bonds to the solid: 3; the reacting element: C)", "what_changes": "the halogen X", "here": "Cl"}], "method": {"slab": "The slab was cut from the bulk crystal, with 7 atomic layers and an H-capped back. The lowest 2 layers and their H are held. For this record DFT relaxed all but the 32 held atoms of the slab's 80 (Si₅₅CH₁₆Cl₈), in a periodic cell of 10.87 by 10.87 Å at 90° (1.18 nm²) that is 27.5 Å high. The cell's sides and the held atoms' places were set beforehand, with our DFT code, another plane-wave PAW code.", "dft": "Plane-wave PAW DFT in VASP 6.6.1, with a cutoff of 500 eV, a 2×2 mesh of k-points shifted from Γ by 0.5 and 0.5 of a step, Gaussian smearing of 0.01 eV and a dipole correction. Each gas is one molecule in a box, at the same cutoff. The PAW datasets are VASP's C_GW_new, Cl_h, H_GW and Si, whose projectors are applied in real space on slabs. Structures were converged on r²SCAN+rVV10's own forces, to 0.03 eV/Å unless a doubt says otherwise, by our optimiser, in which a learned potential only chooses the next point. Each energy is then a single point from a fresh start, with its total moment held at a whole number. Where a closed shell on a slab had orbitals that polarise easily, or a narrow gap, a start with opposed moments was tried too, and a triplet if that won, if the gap was narrow or, in r²SCAN+rVV10, if one atom had filled and empty levels close together. A molecule with a small gap was tried at other total moments. Other methods began from r²SCAN+rVV10's moments, and on a slab kept an open shell's total. The lowest state is given, and that search can miss a lower one. The values in HSE06-D3(BJ), rev-vdW-DF2 and RPBE are such single points on r²SCAN+rVV10's structures, and not those methods' own minima or saddles. RPBE has no dispersion term, so can put a state that dispersion binds, as it does a large adsorbed molecule, far too high. The values on a finer k-mesh are single points on the same structures. Short launches in RPBE start each run, seed its spins, and print the charges of r²SCAN+rVV10's orbitals, which they then hold still. Their energies and forces, of which VASP can warn, aren't used. HSE06's exact exchange is on VASP's coarser grid (PRECFOCK = Fast), which by an estimate puts about 1% of such cases off by 0.02 to 0.05 eV, or over 10% of a small value.", "search": "Paths were searched with the potential PET-MAD (PET-MAD-S 1.6, learned from r²SCAN without spin), with D3(BJ) added. From 1 choice of reacting atoms it relaxed 96 poses with the bonds half made, tried to climb from 5 of them to saddles, and drove the bonds from 26 other starts, and found 1 path. One of the lowest paths was then tried in DFT. A path, or another reaction altogether, may exist. Beside those counts, a second search from 22 new starts, with another learned potential, offered DFT no further path. Paths that begin after some other reaction were refused. That was so for 22 of the first search's tries, so another reaction may come first. Products with no other broken bond were also sought from every side of the bond. In a further try DFT led the etchant to the bond along 1 open line, which PET-MAD had helped to choose. On a line, one of the etchant's atoms was held near points 0.2 Å apart while the rest relaxed roughly, and was then let go. Saddles were sought freely from the humps of any line that ended as asked. Of 1 start, none gave the step's new bonds with no other change, and none took the etchant to another atom or bond.", "zero_point_terms": "They are harmonic, from the vibrations of 10 atoms at and around the reacting bonds, with all the others held. DFT's are from central differences of 0.03 Å, which soften the turning of an X–H, so that a free H₂'s or HF's reads up to about 200i cm⁻¹. "}, "known_errors": ["Where 17 saddles from the same search were set against experiments, mostly for small molecules on silicon and metals, r²SCAN+rVV10's energy from the gas was off by 0.38 eV on average (70% of their mean size), and too low in 16. Against seven measured activation energies of eliminations from silanes, halodisilanes and germanes in the gas, r²SCAN+rVV10 with zero-point terms was off by 0.18 eV on average (8%), and missed our mark on the changes between like reactions (0.28 eV off, or about 100% of their mean size). On those molecules ωB97M-V (7%) and CCSD(T) (5%) met our marks. The highest step of one atom's removal didn't predict the measured activation energies of eight whole etches of Si and SiO₂, and missed our mark. Three of those, all by halogens or their atoms, had a stage for which no path to a stable product was found, and the other five were off by 0.8 eV on average (about 80%). These checks, and any counts of repeated searches, are from calculations in our DFT code, another code. The quickest 26 of 28 steps that were searched afresh in both codes had the same sort of outcome, though in one a search found only a part of the path. Their r²SCAN+rVV10 barriers and other energies differed by a mean 0.018 eV (under 2%), and by at most 0.05 eV but for two reaction energies (0.13 and 0.28 eV), whose searches probably found different products. The other 2 weren't compared.", "In a random 44 steps with a whole barrier, a harder search from another seed moved that by a mean 0.04 eV (3%), and lowered no highest saddle by over 0.05 eV, but in two it found only a barrier 0.3 or 0.5 eV (5 or 48%) higher. Of eight with a partial or stray path, it lowered one by 1.05 eV (75% of those barriers' mean). Of 11 with no barrier, it gave a saddle in one. ", "Energies are electronic ones, extrapolated to no smearing, with no zero-point, thermal or entropy terms and no spin–orbit coupling. They hold for this slab and coverage, and the slab's size wasn't varied for this case."], "doubts": ["In this step both of the molecule's halves form new bonds. A step in which one atom is taken and the rest escapes as a radical wasn't searched, and may be easier."], "reacting_bonds": {"mechanism_searched": "The reacting C atom gains Cl, and the Si atom from which it parts gains Cl.", "where_the_product's_search_began": "directly", "bonds_to_form": ["C49–Cl81", "Si52–Cl82"], "bonds_to_break": ["Cl81–Cl82", "C49–Si52"]}, "outcome": "No path for this step was found, so the barrier is unknown. The search ended thus: “The etchant had already reacted where the path began.” The product is the lowest that a separate search with the potential found, relaxed by DFT.", "values": [{"quantity": "barrier", "definition": "No path was found.", "eV": null}, {"quantity": "adsorption energy", "definition": "The energy of the adsorbed complex less that of the reactants apart. It's negative where the gas binds, before it reacts. Only places near the reacting sites were searched.", "eV": {"r²SCAN+rVV10": -0.19, "HSE06-D3(BJ)": -0.19, "rev-vdW-DF2": -0.18, "RPBE": 0.12, "r²SCAN+rVV10 on a finer k-mesh": -0.19}, "agreement": "The slab's 3 methods with dispersion agree on the sign, and span 0.01 eV, or 5% of r²SCAN+rVV10's value. RPBE, without dispersion, has the opposite sign to r²SCAN+rVV10.", "zero_point_term_to_add_eV": {"r²SCAN+rVV10": 0.02}}, {"quantity": "reaction energy", "definition": "The energy of the surface after the step less that of the reactants apart. It's negative where the step releases energy.", "eV": {"r²SCAN+rVV10": -1.28, "HSE06-D3(BJ)": -1.26, "rev-vdW-DF2": -1.22, "RPBE": 0.2, "r²SCAN+rVV10 on a finer k-mesh": -1.28}, "agreement": "The slab's 3 methods with dispersion agree on the sign, and span 0.06 eV, or 5% of r²SCAN+rVV10's value. RPBE, without dispersion, has the opposite sign to r²SCAN+rVV10.", "zero_point_term_to_add_eV": {"r²SCAN+rVV10": 0.06}}], "states": {"about": "All of these are r²SCAN+rVV10's, unless a key names another method. An atom's number is its place in the cell, and a bonded neighbour is any atom within about 1.3 times the sum of the covalent radii, which at a saddle can be a mere contact. Energies count from the surface before the step, with any arriving gas far away. A slab's gap and edges are those of the whole thin slab at its k-points, surface states and underside included, so they aren't the material's own. Those points omit Γ, so they can overstate even the slab's gap, and serve only to compare states. Where a molecule has no bound empty level, its LUMO is a state of its box. The dipole is the whole cell's, and is positive where its positive end is on top. Bader's charges are left out where their basins were doubtful, and on a slab with covalent bonds between like atoms, where their signs can mislead. Hirshfeld's are on another scale, and are usually several times smaller. ", "in_order": [{"state": "the surface before the step", "is": "a minimum", "lengths_Å": {"C49–Si52": 2.03}, "bonded_neighbours_Å": {"C49": "Cl73 1.83, Si48 1.97, Si41 1.97, Si52 2.03", "Si52": "C49 2.03, Cl76 2.05, Si44 2.39, Si43 2.39"}, "hirshfeld_charges_e": {"C49": -0.18, "Si52": 0.18}, "gap_eV": {"r²SCAN+rVV10": 1.45, "HSE06-D3(BJ)": 1.91}, "band_edges_from_the_vacuum_eV": {"r²SCAN+rVV10": {"highest_filled": -6.22, "lowest_empty": -4.77}, "HSE06-D3(BJ)": {"highest_filled": -6.53, "lowest_empty": -4.62}}, "dipole_e_Å": -0.64}, {"state": "the arriving gas", "is": "a molecule of Cl₂", "lengths_Å": {"Cl81–Cl82": 1.99}, "bonded_neighbours_Å": {"Cl81": "Cl82 1.99", "Cl82": "Cl81 1.99"}, "hirshfeld_charges_e": {"Cl81": 0.0, "Cl82": 0.0}, "homo_lumo_gap_eV": {"r²SCAN+rVV10": 3.5, "HSE06-D3(BJ)": 4.8}}, {"state": "the adsorbed complex", "is": "a minimum off the path, the lowest that was found with the gas whole, which may lie at another site", "energy_eV": -0.19, "lengths_Å": {"Cl81–Cl82": 2.0, "Cl81–Cl74": 3.11, "Cl81–Cl76": 3.59}, "bonded_neighbours_Å": {"Cl74": "Si50 2.07", "Cl76": "Si52 2.05", "Cl81": "Cl82 2.00", "Cl82": "Cl81 2.00"}, "hirshfeld_charges_e": {"Cl74": -0.08, "Cl76": -0.08, "Cl81": -0.01, "Cl82": -0.01}, "gap_eV": {"r²SCAN+rVV10": 1.45, "HSE06-D3(BJ)": 1.91}, "dipole_e_Å": -0.7}, {"state": "the surface after the step", "is": "a minimum", "energy_eV": -1.28, "lengths_Å": {"C49–Cl81": 1.8, "Si52–Cl82": 2.09, "Cl81–Cl82": 2.8, "C49–Si52": 4.16}, "bonded_neighbours_Å": {"C49": "Cl73 1.80, Cl81 1.80, Si48 1.97, Si41 1.97", "Si52": "Cl82 2.09, Cl76 2.11, Si44 2.37, Si43 2.43", "Cl81": "C49 1.80", "Cl82": "Si52 2.09"}, "hirshfeld_charges_e": {"C49": -0.1, "Si52": 0.18, "Cl81": 0.05, "Cl82": -0.09}, "gap_eV": {"r²SCAN+rVV10": 1.52, "HSE06-D3(BJ)": 1.97}, "band_edges_from_the_vacuum_eV": {"r²SCAN+rVV10": {"highest_filled": -6.2, "lowest_empty": -4.69}, "HSE06-D3(BJ)": {"highest_filled": -6.53, "lowest_empty": -4.56}}, "dipole_e_Å": -0.62}]}, "structures": {"about": "Positions in Å of the reacting groups and the atoms that hold them, with the vacuum along +z. The minima and saddles are r²SCAN+rVV10's. The slab is periodic in its plane, so two bonded atoms may be printed a cell apart.", "the surface before the step": "Si41 4.05 6.50 13.68; Si43 3.98 1.49 13.70; Si44 6.67 4.17 13.70; Si48 1.65 4.10 13.68; C49 3.22 4.93 14.53; Si52 4.64 3.51 14.78; Cl73 2.59 5.55 16.13; Cl76 4.90 3.25 16.80", "the surface after the step": "Si41 3.97 6.65 13.61; Si43 4.17 1.37 13.84; Si44 6.71 4.18 13.75; Si48 1.53 4.16 13.63; C49 2.71 5.45 14.53; Si52 5.69 2.65 15.24; Cl73 1.67 6.51 15.55; Cl76 7.66 2.26 15.89; Cl81 3.63 4.47 15.73; Cl82 4.96 2.50 17.19"}, "run_times": ["r²SCAN+rVV10 relaxation in VASP, with the learned potential PET-MAD choosing the steps (80 atoms): 830 s on 16 vCPUs (Intel Xeon).", "r²SCAN+rVV10 single point in VASP, after a rough start in RPBE, 20 runs (80 to 82 atoms): 277 to 3,239 s each on 32 vCPUs (AMD EPYC, Intel Xeon).", "search for the step's paths with the learned potential PET-MAD and D3(BJ), 2 runs (82 atoms): 1,184 to 4,432 s each on 16 vCPUs (AMD EPYC).", "starts for a second search with the learned potential PET-MAD and D3(BJ), 2 runs (82 atoms): 198 to 253 s each on 8 vCPUs (AMD EPYC, Intel Xeon).", "searches for saddles and their ends with a learned potential, and not DFT, 2 runs (82 atoms): 200 to 244 s each on one shared H100.", "r²SCAN+rVV10 relaxation in VASP, with the learned potential PET-MAD choosing the steps, 10 runs (80 to 82 atoms): 237 to 1,342 s each on 32 vCPUs (AMD EPYC).", "r²SCAN+rVV10 relaxation of a molecule in VASP, with the learned potential PET-MAD choosing the steps (2 atoms): 92 s on 8 vCPUs (AMD EPYC).", "r²SCAN+rVV10 single point of a molecule in VASP, after a rough start in RPBE, 2 runs (2 atoms): 100 to 130 s each on 8 vCPUs (AMD EPYC).", "r²SCAN+rVV10 search for saddles and their ends in VASP, with the learned potential PET-MAD choosing the steps, 2 runs (82 atoms): 45,737 to 60,663 s each on 32 vCPUs (AMD EPYC).", "search for the lowest product with the learned potential PET-MAD and D3(BJ) (82 atoms): 154 s on 16 vCPUs (Intel Xeon).", "rev-vdW-DF2 single point of a molecule in VASP, after a rough start in RPBE (2 atoms): 137 s on 8 vCPUs (AMD EPYC).", "RPBE single point of a molecule in VASP, after a rough start in RPBE (2 atoms): 50 s on 8 vCPUs (AMD EPYC).", "HSE06-D3(BJ) single point of a molecule in VASP, after a rough start in RPBE (2 atoms): 31 s on 8 vCPUs (AMD EPYC).", "rev-vdW-DF2 single point in VASP, after a rough start in RPBE, 6 runs (80 to 82 atoms): 267 to 601 s each on 16 vCPUs (AMD EPYC).", "RPBE single point in VASP, after a rough start in RPBE, 6 runs (80 to 82 atoms): 178 to 398 s each on 16 vCPUs (AMD EPYC, Intel Xeon).", "HSE06-D3(BJ) single point in VASP, after a rough start in RPBE, 6 runs (80 to 82 atoms): 1,320 to 6,041 s each on 32 vCPUs (AMD EPYC, Intel Xeon).", "r²SCAN+rVV10 force constants by finite differences in VASP, 7 runs (80 to 82 atoms): 2,838 to 6,785 s each on 32 vCPUs (AMD EPYC, Intel Xeon).", "r²SCAN+rVV10 force constants by finite differences in VASP (2 atoms): 271 s on 8 vCPUs (AMD EPYC).", "single points on a second search's paths with the learned potential PET-MAD and D3(BJ) (82 atoms): 41 s on 4 vCPUs (Intel Xeon).", "search for open lines to the bond with the learned potential PET-MAD and D3(BJ) (82 atoms): 428 s on 16 vCPUs (AMD EPYC).", "r²SCAN+rVV10 search for a direct attack in VASP, with the learned potential PET-MAD choosing the steps (82 atoms): 5,869 s on 32 vCPUs (Intel Xeon).", "search for an intact product with the learned potential PET-MAD and D3(BJ) (82 atoms): 291 s on 16 vCPUs (AMD EPYC)."]}